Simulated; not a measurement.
{"material": "amorphous SiO₂/largely crystalline HfO₂ with an oxide layer of Th, at 3.6×10¹⁴ cations/cm²", "family": "thinner and thicker dipole layers between amorphous silica and largely crystalline hafnia", "design": {"dopant": "Th", "codopant": null, "share": 50, "cations": 4}, "added_cations_1e14_per_cm2": {"Th": 3.63}, "method": "Learned potentials made this structure. NEP89 quenched the two films, and PET-MAD relaxed them, and then, with every mass set to 25 u, melted the middle of the stack at 5000 K, held it at 3200 K for 4.5 ps, cooled it to 1400 K in 9 ps and then to 100 K, and relaxed it. r²SCAN at 500 eV (PAW, Γ point, dipole correction) then relaxed it for up to 12 steps, towards 0.12 eV/Å. Atoms tagged 0 stayed where the potentials put them, and those tagged 2 moved as one body. The undoped stacks' and crystalline oxides' values were calculated beforehand in the DFT code, with the same PAW files. A threshold shift is the vacuum step of a blank, which is the same stack with a layer of HfO₂, less this stack's. The blank's layer has as many cations as this one. What HSE06 adds to the blank is taken from a blank with eight. No cell was tested for whether bonds still join the silica to the hafnia.", "check_against_measurements": "At this dose the method failed its check. With La, Al and Y, mean shifts from the blank were 0.165 V off, where predicting no shift gives 0.166, though the three came out in the measured order. From the stack with no layer, which wasn't the check's zero, they were 0.05 V off. The measured values were interpolated or scaled from other doses, and the other elements and quantities are unchecked at this one. No measured shift was compared for Th.", "limits": "There is no silicon channel, gate metal or fixed charge, and the layer was put at the interface by hand. The potentials have no explicit long-range electrostatics. PET-MAD's energies favour large dipoles more than r²SCAN's do, so it probably exaggerates differences between layers. The slab's free faces can set its gap. The melt's height is fixed by an assumed volume for each oxide, which the added thickness mostly repeats.", "note": "This is one small glass. Its step scatters from glass to glass by 0.6 to 1.2 V, depending on the layer, so only the mean of many is a prediction. A state's shares are as the DFT code divides it among the atoms, and another division would give other shares.", "zero_of_the_shifts": "The blank only adds HfO₂ to HfO₂, which should shift nothing, yet its vacuum step lies 0.21 ± 0.05 V from that of the stack with no layer, for an unknown cause. So the zero of these shifts is unsure by about that much, and those from the blank were mostly more negative than the measured ones.", "threshold_shift_of_all_cells_V": {"mean": -0.391, "standard_error": 0.071, "cells": 128, "mean_from_the_stack_with_no_layer": -0.178}, "r2SCAN": {"vacuum_step_hafnia_less_silica_eV": -0.304, "slab_gap_eV": 4.264, "highest_filled_state_shares": {"Si": 0.0, "O": 0.94, "Hf": 0.03, "Th": 0.02}, "lowest_empty_state_shares": {"Si": 0.33, "O": 0.66, "Hf": 0.01, "Th": 0.01}, "threshold_shift_V": -0.878, "largest_force_left_eV_per_angstrom": 0.11, "dopants": {"Th": {"effective_coordination_number": 5.97, "oxygen_bond_angstrom": 2.356, "share_of_its_oxygens_on_Si": 0.45, "share_of_its_oxygens_on_Hf": 0.73}}, "Si_O_Si_bridges": 41, "oxygens_on_one_Si": 13, "O_O_bonds": 0}, "structure_from_the_learned_potentials": {"cell_angstrom": [10.5, 10.5, 28.0], "elements": "Si Si O O O Si O Si Si O O Si O O Si O O O O O O Si O O Si Si Si Si O O O Si O O O O Si O Si O O O O O Si O O O Si O O Si O Si O O Si O O O Si O Si O O O O O Si O Si O O O O Hf O Hf O Hf O O Hf O Hf Hf O O Hf O O O Hf O Hf O Hf O O O Hf O Hf O Hf Hf O Hf O O O O O O O O O O O O Hf O O O O Hf Hf O O Hf O O O Hf Hf Hf O Hf O O Hf O O O O Th O O O Th O O O Th O Th", "tags": "011011000100011110110110101111011001110111111100100100111010000011000100212111112222122221121212211111221112212111212121221212121222212221112211111111111111", "positions_angstrom": [[5.265, 9.789, 6.2], [7.704, 5.638, 9.203], [1.475, 3.718, 16.112], [4.364, 3.748, 6.605], [8.669, 5.113, 10.359], [0.045, 4.269, 15.517], [2.082, 4.79, 7.256], [4.171, 7.804, 8.214], [0.012, 1.104, 6.927], [3.983, 9.659, 11.817], [4.382, 6.175, 7.933], [0.307, 8.926, 5.936], [2.952, 1.602, 7.41], [8.169, 8.511, 12.205], [7.631, 8.234, 10.736], [7.723, 3.0, 13.016], [5.673, 4.342, 14.465], [5.263, 8.869, 7.578], [9.559, 2.809, 10.982], [8.264, 0.652, 11.978], [6.665, 4.502, 8.726], [4.772, 8.51, 11.024], [1.778, 2.927, 9.169], [0.81, 10.486, 6.039], [8.004, 9.918, 13.034], [8.231, 9.89, 6.173], [0.95, 5.734, 12.802], [5.954, 5.868, 11.629], [5.35, 2.09, 13.128], [1.428, 10.137, 12.026], [0.596, 0.721, 8.425], [6.4, 2.965, 13.999], [0.235, 4.958, 14.068], [3.448, 6.298, 5.564], [4.139, 8.991, 5.274], [6.812, 5.047, 16.652], [2.765, 0.213, 11.402], [7.025, 2.428, 10.488], [2.056, 1.378, 8.743], [6.916, 5.861, 12.869], [8.936, 8.281, 9.787], [2.532, 5.617, 13.092], [6.897, 6.687, 10.311], [3.405, 0.594, 14.31], [10.045, 4.263, 10.38], [3.112, 1.702, 11.945], [1.498, 8.148, 5.145], [10.365, 4.466, 8.732], [8.161, 2.232, 11.64], [6.758, 9.815, 5.514], [2.825, 8.132, 7.355], [6.006, 3.377, 9.703], [8.307, 6.558, 8.025], [2.994, 7.885, 5.748], [3.908, 8.119, 9.732], [2.79, 0.418, 9.79], [3.778, 1.886, 13.403], [8.932, 0.849, 6.564], [0.541, 7.283, 12.751], [9.318, 9.075, 5.246], [3.603, 5.219, 6.825], [0.397, 2.699, 6.817], [4.455, 2.186, 7.212], [5.073, 0.924, 6.375], [5.449, 4.482, 10.879], [4.898, 7.093, 11.807], [5.297, 2.321, 8.611], [10.45, 8.149, 7.354], [1.056, 3.74, 7.926], [6.252, 9.072, 10.566], [9.045, 8.014, 8.184], [8.076, 9.159, 7.606], [2.119, 5.52, 22.796], [4.006, 9.243, 17.359], [9.115, 5.52, 22.792], [6.855, 8.339, 18.194], [0.58, 4.947, 11.392], [2.168, 8.244, 17.15], [9.213, 9.979, 14.12], [7.39, 5.132, 18.555], [9.108, 2.711, 22.852], [2.114, 0.27, 22.802], [0.366, 1.562, 22.43], [0.37, 0.308, 20.846], [4.076, 5.46, 18.657], [9.121, 9.399, 21.332], [9.12, 0.271, 22.803], [0.365, 3.034, 21.043], [3.867, 6.81, 22.428], [5.624, 4.214, 19.173], [5.756, 6.718, 18.714], [5.616, 7.96, 22.855], [7.542, 0.991, 18.864], [5.612, 0.27, 22.788], [9.754, 7.336, 16.606], [7.374, 0.303, 20.845], [2.118, 4.148, 21.324], [9.189, 4.436, 19.257], [2.216, 4.516, 19.176], [2.025, 1.14, 17.908], [5.689, 2.852, 17.134], [5.698, 9.602, 19.276], [9.112, 4.145, 21.326], [7.353, 5.556, 20.846], [0.445, 5.26, 18.715], [3.912, 0.308, 18.578], [8.953, 9.68, 19.257], [5.61, 4.15, 21.328], [2.119, 2.712, 22.852], [5.53, 1.585, 18.787], [2.117, 7.962, 22.854], [0.797, 0.854, 15.269], [2.12, 9.427, 19.132], [7.319, 10.414, 17.217], [7.371, 8.28, 21.043], [4.293, 1.317, 16.668], [5.612, 5.518, 22.806], [3.207, 6.558, 17.21], [3.855, 0.301, 20.84], [6.496, 8.032, 16.306], [5.617, 9.391, 21.325], [5.609, 2.71, 22.852], [0.989, 7.274, 15.631], [3.868, 8.276, 21.035], [7.52, 2.861, 17.988], [3.862, 1.561, 22.422], [2.346, 1.826, 15.962], [3.864, 3.024, 21.027], [8.387, 6.968, 18.19], [7.366, 6.809, 22.43], [0.37, 8.28, 21.033], [0.371, 5.557, 20.841], [7.359, 3.03, 21.033], [0.311, 10.462, 18.673], [0.37, 6.814, 22.424], [2.118, 9.398, 21.326], [3.871, 5.553, 20.844], [6.768, 6.227, 14.971], [4.146, 4.155, 17.047], [2.778, 8.814, 15.228], [7.362, 1.564, 22.424], [9.122, 7.96, 22.855], [0.731, 7.113, 18.292], [4.908, 6.99, 14.694], [6.736, 2.172, 15.392], [0.937, 9.118, 13.928], [3.191, 3.048, 14.359], [6.604, 9.964, 13.791], [10.078, 5.247, 16.768], [4.957, 9.444, 15.251], [8.601, 7.024, 15.076], [9.453, 3.127, 15.365], [0.093, 9.311, 16.992], [3.413, 5.324, 15.056], [9.578, 1.387, 18.033], [8.985, 1.104, 15.855]]}, "structure_after_r2SCAN": {"cell_angstrom": [10.5, 10.5, 28.0], "elements": "Si Si O O O Si O Si Si O O Si O O Si O O O O O O Si O O Si Si Si Si O O O Si O O O O Si O Si O O O O O Si O O O Si O O Si O Si O O Si O O O Si O Si O O O O O Si O Si O O O O Hf O Hf O Hf O O Hf O Hf Hf O O Hf O O O Hf O Hf O Hf O O O Hf O Hf O Hf Hf O Hf O O O O O O O O O O O O Hf O O O O Hf Hf O O Hf O O O Hf Hf Hf O Hf O O Hf O O O O Th O O O Th O O O Th O Th", "tags": "011011000100011110110110101111011001110111111100100100111010000011000100212111112222122221121212211111221112212111212121221212121222212221112211111111111111", "positions_angstrom": [[5.265, 9.789, 6.2], [7.73, 5.613, 9.202], [1.511, 3.307, 16.336], [4.364, 3.748, 6.605], [8.691, 5.074, 10.357], [0.24, 3.896, 15.444], [2.082, 4.79, 7.256], [4.171, 7.804, 8.214], [0.012, 1.104, 6.927], [4.044, 9.657, 11.77], [4.382, 6.175, 7.933], [0.307, 8.926, 5.936], [2.952, 1.602, 7.41], [8.216, 8.402, 12.186], [7.663, 8.186, 10.719], [7.718, 2.885, 12.906], [5.734, 4.176, 14.333], [5.263, 8.869, 7.578], [9.582, 2.734, 10.91], [8.324, 0.542, 11.888], [6.665, 4.502, 8.726], [4.832, 8.499, 11.003], [1.788, 2.927, 9.159], [0.81, 10.486, 6.039], [8.107, 9.829, 12.988], [8.231, 9.89, 6.173], [1.194, 5.541, 12.771], [5.991, 5.83, 11.627], [5.315, 1.944, 13.022], [1.461, 9.896, 12.032], [0.596, 0.721, 8.425], [6.409, 2.779, 13.885], [0.746, 4.623, 14.093], [3.448, 6.298, 5.564], [4.139, 8.991, 5.274], [7.068, 4.678, 16.514], [2.726, 0.103, 11.396], [7.062, 2.358, 10.405], [2.056, 1.378, 8.743], [7.016, 5.794, 12.809], [8.97, 8.278, 9.777], [2.798, 5.448, 12.892], [6.93, 6.656, 10.296], [3.473, 0.366, 14.268], [10.062, 4.21, 10.379], [2.977, 1.592, 11.991], [1.498, 8.148, 5.145], [10.365, 4.466, 8.732], [8.196, 2.124, 11.554], [6.758, 9.815, 5.514], [2.825, 8.132, 7.355], [6.032, 3.355, 9.699], [8.307, 6.558, 8.025], [2.994, 7.885, 5.748], [3.932, 8.097, 9.735], [2.754, 0.389, 9.788], [3.765, 1.7, 13.392], [8.932, 0.849, 6.564], [0.694, 7.063, 12.864], [9.318, 9.075, 5.246], [3.603, 5.219, 6.825], [0.397, 2.699, 6.817], [4.455, 2.186, 7.212], [5.073, 0.924, 6.375], [5.479, 4.442, 10.882], [4.982, 7.097, 11.803], [5.297, 2.321, 8.611], [10.45, 8.149, 7.354], [1.056, 3.74, 7.926], [6.306, 9.05, 10.523], [9.045, 8.014, 8.184], [8.076, 9.159, 7.606], [2.453, 4.978, 22.674], [4.366, 8.744, 17.338], [9.449, 4.978, 22.671], [7.067, 7.863, 18.023], [0.632, 4.833, 11.385], [2.451, 7.781, 17.165], [9.342, 9.877, 14.039], [7.72, 4.718, 18.388], [9.442, 2.168, 22.73], [2.448, -0.273, 22.68], [0.7, 1.019, 22.308], [0.704, -0.234, 20.725], [4.373, 4.94, 18.554], [9.456, 8.857, 21.211], [9.454, -0.271, 22.682], [0.699, 2.492, 20.922], [4.201, 6.268, 22.306], [5.979, 3.714, 18.997], [6.059, 6.237, 18.616], [5.95, 7.418, 22.734], [7.785, 0.464, 18.771], [5.946, -0.273, 22.667], [10.067, 6.861, 16.53], [7.709, -0.24, 20.724], [2.452, 3.605, 21.203], [9.481, 3.923, 19.121], [2.562, 3.96, 19.086], [2.315, 0.713, 17.94], [5.873, 2.395, 17.093], [6.078, 9.176, 19.175], [9.446, 3.603, 21.205], [7.687, 5.014, 20.724], [0.777, 4.626, 18.532], [4.201, -0.169, 18.518], [9.264, 9.183, 19.134], [5.944, 3.607, 21.207], [2.453, 2.17, 22.731], [5.793, 1.128, 18.736], [2.451, 7.42, 22.732], [0.921, 0.556, 15.384], [2.41, 8.922, 19.023], [7.571, 9.989, 17.071], [7.705, 7.738, 20.922], [4.523, 0.832, 16.604], [5.946, 4.976, 22.685], [3.548, 6.128, 17.192], [4.189, -0.242, 20.719], [6.706, 7.68, 16.126], [5.952, 8.849, 21.203], [5.944, 2.168, 22.731], [1.391, 6.711, 15.625], [4.202, 7.734, 20.914], [7.811, 2.28, 17.688], [4.196, 1.018, 22.3], [2.523, 1.474, 16.022], [4.198, 2.482, 20.906], [8.639, 6.578, 18.058], [7.7, 6.267, 22.308], [0.704, 7.738, 20.912], [0.705, 5.015, 20.719], [7.694, 2.488, 20.912], [0.572, 10.0, 18.567], [0.704, 6.271, 22.302], [2.453, 8.856, 21.205], [4.205, 5.011, 20.723], [6.94, 5.966, 14.915], [4.335, 3.678, 16.936], [2.876, 8.637, 15.318], [7.696, 1.021, 22.302], [9.456, 7.418, 22.734], [1.023, 6.5, 18.218], [5.009, 6.743, 14.644], [6.791, 1.942, 15.235], [1.056, 8.932, 14.01], [3.201, 2.808, 14.423], [6.715, 9.867, 13.762], [10.137, 4.807, 16.678], [5.084, 9.138, 15.18], [8.85, 6.667, 15.025], [9.622, 2.854, 15.03], [0.448, 8.78, 16.919], [3.488, 5.11, 14.976], [9.832, 0.925, 17.993], [9.042, 0.952, 15.833]]}, "run_times": ["melt and quench of 2 cells with the learned potential PET-MAD, 64 runs (156 atoms): 2,173 to 4,870 s each on 4 vCPUs (AMD EPYC, Intel Xeon).", "r²SCAN relaxation, 128 runs (156 atoms): 116 to 802 s each on 16 vCPUs (AMD EPYC, Intel Xeon).", "HSE06 single point, 4 runs (156 atoms): 356 to 681 s each on 16 vCPUs (AMD EPYC, Intel Xeon)."]}